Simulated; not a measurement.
{"formula": "KSb2O4(PO4)", "space_group": "C2/c", "property": "orbital make-up of the electronic states", "method": {"name": "r²SCAN, with Löwdin's projections of the states", "program": "our DFT code", "known_error": "In our tests on 61 crystals, our DFT code and VASP agreed within 0.05 eV on a centre and 1 point on a share nine times in ten, but another choice of orbitals often changes a share by 10 to 60% of itself, and typically moves a centre by 0.1 eV, or by 0.3 for an early metal's d and 0.7 for a metal's p."}, "notes": ["Our DFT code projects the states on free atoms' orbitals, made orthogonal by Löwdin's method, and our own script averages over energy, so counts and shares are approximate.", "A shell's centre is the mean energy of the middle 80% of its filled states, over all its element's atoms, and its marks are the means around their 10% and 90% points. Its count includes its share of the bonds, so a formally empty shell has one too.", "What a shell has below the lowest energy that is counted, as in the 2s bands of N, O and F, is left out, so its count can be short.", "Energies are from the valence-band top, and states are counted down to −12 eV, or −17 for K 3p and Sb 5s. A shell may have gaps between its marks, so its centre is a mean and needn't be a level. Weight in a distant band can pull a mark far out, and the centre too.", "The shares of the highest filled and the lowest empty state are means over any states that are degenerate with them. Those within 0.3 eV can differ, since a flatter band nearby can outweigh that state.", "The rest of the states lies in shells that aren't named, such as most elements' outer s, or in no orbital, as between the atoms. Most metals' empty p shells aren't projected on, so their neighbours' counts and shares take in part of that weight.", "These states are calculated without spin–orbit coupling, which would split Sb 5p.", "The remaining notes are on the crystal's structure and ground state.", "The gap in r²SCAN is typically 20 to 30% too narrow, by our tests."], "structure": {"cell": {"a": 12.338, "b": 7.111, "c": 15.078, "beta": 95.81}, "sites": [["K", "8f", 0.0282, 0.1209, 0.3843], ["Sb", "8f", 0.1768, 0.3686, 0.9369], ["Sb", "8f", 0.2483, 0.3729, 0.2533], ["P", "8f", 0.1011, 0.3871, 0.606], ["O", "8f", 0.0149, 0.3672, 0.9381], ["O", "8f", 0.1111, 0.4497, 0.1736], ["O", "8f", 0.1279, 0.1989, 0.6537], ["O", "8f", 0.1616, 0.1804, 0.8421], ["O", "8f", 0.1659, 0.4224, 0.3547], ["O", "8f", 0.1667, 0.1669, 0.0285], ["O", "8f", 0.1757, 0.4212, 0.5322], ["O", "8f", 0.1843, 0.1219, 0.2472]], "relaxed_in": "r²SCAN", "starting_structure": "a calculated one from the Materials Project"}, "values": {"filled_shells": {"K 3p": {"electrons_per_atom": 6.0, "centre_eV": -10.87, "lower_mark_eV": -11.0, "upper_mark_eV": -10.8}, "Sb 5s": {"electrons_per_atom": 0.7, "centre_eV": -8.22, "lower_mark_eV": -10.1, "upper_mark_eV": -4.6}, "Sb 5p": {"electrons_per_atom": 1.1, "centre_eV": -4.9, "lower_mark_eV": -7.9, "upper_mark_eV": -2.3}, "P 3p": {"electrons_per_atom": 1.1, "centre_eV": -5.5, "lower_mark_eV": -7.9, "upper_mark_eV": -2.9}, "O 2p": {"electrons_per_atom": 5.1, "centre_eV": -2.48, "lower_mark_eV": -6.7, "upper_mark_eV": -0.5}}, "shares_within_0.3_eV_of_the_valence_band_top_percent": {"O 2p": 98, "the rest": 2}, "shares_within_0.3_eV_of_the_conduction_band_bottom_percent": {"Sb 5s": 38, "O 2p": 27, "Sb 5p": 1, "the rest": 33}, "shares_of_the_highest_filled_state_percent": {"O 2p": 98, "the rest": 1}, "shares_of_the_lowest_empty_state_percent": {"Sb 5s": 37, "O 2p": 25, "the rest": 37}}, "ground_state": {"method": "r²SCAN", "program": "our DFT code", "energy_above_hull_meV_per_atom": 0, "magnetic_order": "none"}, "notes_on_the_results": {"notes": ["The highest energy at which K 3p holds most of the states is −10.78 eV, and the next band begins 0.35 eV above that."]}, "run_times": {"this_property": ["Our DFT code, r²SCAN single point with density of states (48 atoms, 48 k-points, 324-point k-mesh for the density of states): 2.2 min on 16 vCPUs (AMD EPYC)."]}}